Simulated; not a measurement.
{"formula": "LaMoO4Cl", "space_group": "P2_1/c", "property": "relaxed structure and formation energy", "method": {"name": "r²SCAN", "program": "dft", "known_error": "On oxides and halides in our tests, it missed measured formation enthalpies by 0.07 eV per atom and volumes by 1% on average. Its competing phases and elements may have used any of our builds. Put on one zero, their energies agreed within 0.13 meV per atom in nine of ten, but about one magnetic run in fifty ended in another state."}, "notes": ["A learned potential took the relaxation's first steps, and DFT finished it. No distortion of lower symmetry was looked for, except any that an order of spins or orbitals brings, so the crystal may be unstable against one.", "The hull is built from a list of measured and predicted phases of these elements, in the same method. Most of those were relaxed by a learned potential and then loosely by DFT, which in a few left the potential's cell as it was.", "In our tests the cohesive energies of 22 transition metals missed by 0.4 eV per atom on average, and a compound carries its elements' errors in proportion.", "A label such as La1 counts that element's sites, in the structure's order.", "The formation energy is relative to double hcp La, bcc Mo, O₂ molecules and Cl₂ molecules.", "In a wide-gap oxide of Ti, V, Nb, Ta, Mo or W, the gap in r²SCAN is typically 0 to 15% below the measured edge of absorption, by our tests."], "caution": "Some of these results are doubtful; see the notes after them.", "structure": {"cell": {"a": 19.237, "b": 5.837, "c": 8.022, "beta": 90.04}, "sites": [["La", "4e", 0.1045, 0.199, 0.1273], ["La", "4e", 0.3956, 0.7002, 0.3781], ["Mo", "4e", 0.1789, 0.7477, 0.4127], ["Mo", "4e", 0.3212, 0.2435, 0.6618], ["O", "4e", 0.1332, 0.0175, 0.4012], ["O", "4e", 0.1357, 0.0101, 0.8462], ["O", "4e", 0.1728, 0.6857, 0.6282], ["O", "4e", 0.2321, 0.2402, 0.6205], ["O", "4e", 0.2681, 0.7337, 0.8741], ["O", "4e", 0.327, 0.1841, 0.8777], ["O", "4e", 0.3641, 0.5182, 0.651], ["O", "4e", 0.3673, 0.5095, 0.0969], ["Cl", "4e", 0.0117, 0.7393, 0.6244], ["Cl", "4e", 0.4882, 0.2401, 0.8727]], "relaxed_in": "r²SCAN", "before_relaxation": {"source": "a calculated one from the Materials Project", "space_group": "P2_1/c", "cell": {"a": 19.423, "b": 5.903, "c": 8.077, "beta": 90}, "sites": [["La", "4e", 0.1044, 0.1994, 0.1269], ["La", "4e", 0.3954, 0.7009, 0.3777], ["Mo", "4e", 0.1786, 0.748, 0.41], ["Mo", "4e", 0.3212, 0.2437, 0.659], ["O", "4e", 0.1326, 0.0203, 0.3998], ["O", "4e", 0.135, 0.0138, 0.8473], ["O", "4e", 0.1723, 0.6858, 0.6287], ["O", "4e", 0.2313, 0.2399, 0.6205], ["O", "4e", 0.2687, 0.7333, 0.874], ["O", "4e", 0.3271, 0.1839, 0.8782], ["O", "4e", 0.3645, 0.5207, 0.6502], ["O", "4e", 0.3676, 0.5131, 0.097], ["Cl", "4e", 0.0114, 0.7398, 0.6244], ["Cl", "4e", 0.4885, 0.2405, 0.873]]}}, "values": {"formation_energy_eV_per_atom": -2.783, "energy_above_hull_meV_per_atom": 0, "cohesive_energy_eV_per_atom": 5.96, "band_gap_eV": 3.24, "gap_is_direct": true, "least_direct_gap_eV": 3.24, "density_g_per_cm3": 4.93, "volume_Å3_per_atom": 16.09, "magnetic_order": "none", "dimensions_of_bonding": 3, "is_polar": false, "nearest_neighbours_Å": {"Mo–O": 1.75, "La–O": 2.48, "La–Cl": 3.01}, "neighbours": {"La1 and La2": "6 O at 2.48 to 2.60 Å and 3 Cl at 3.01 to 3.13 Å [1 more Cl at 3.72 to 3.73 Å]", "Mo1 and Mo2": "5 O (4 at 1.75 to 1.81 and 1 at 2.32 Å)", "O1, O2, O7 and O8": "1 Mo at 1.80 to 1.81 Å and 2 La at 2.50 to 2.58 Å", "O3 and O6": "2 Mo (1 at 1.77 and 1 at 2.32 Å) (157° apart) and 1 La at 2.60 Å", "O4 and O5": "1 Mo at 1.75 Å and 1 La at 2.48 Å", "Cl1 and Cl2": "3 La at 3.01 to 3.13 Å"}, "shortest_distances_of_other_pairs_Å": {"La–Mo": 3.43}, "lowest_mixture_of_other_formulas": [{"formula": "La2Mo3O12", "space_group": "C2/c", "share_of_atoms": 0.809, "formation_energy_eV_per_atom": -2.736, "structure_is_from": "the Materials Project"}, {"formula": "LaCl3", "space_group": "P6_3/m", "share_of_atoms": 0.191, "formation_energy_eV_per_atom": -2.794, "structure_is_from": "the Materials Project"}], "energy_above_that_mixture_meV_per_atom": -36}, "notes_on_the_results": {"notes": ["Through its 6 O and 3 Cl, each La shares faces with 2 La, edges with 1 La and 2 Mo, and corners with 2 La and 3 Mo. Through its 5 O, each Mo shares edges with 2 La, and corners with 3 La and 2 Mo (Mo–O–Mo 157°).", "Learned potentials relaxed some other structures of this formula and put them higher, and DFT didn't calculate them, so one may still be lower. The nearest is in space group C2/m, and is estimated to lie about 20 meV per atom higher.", "The relaxed crystal is itself among the listed phases, one from the Materials Project, and the Materials Project or the COD lists a sample in its space group.", "No moments survive from a start with parallel spins.", "The band gap is direct, at Γ."]}, "run_times": {"relaxation_and_ground_state": ["The learned potential PET-MAD, first guess at the structure, which DFT may not use (56 atoms): 19 s on 4 vCPUs (AMD EPYC).", "r²SCAN single point, 2 runs (56 atoms): 20 s (12 k-points, spin-polarised) and 21 s (48 k-points) on 16 vCPUs (AMD EPYC).", "r²SCAN relaxation (56 atoms, 12 k-points, 9 steps): 30 s on 16 vCPUs (AMD EPYC).", "r²SCAN single point with band energies, 2 runs (56 atoms, 12 k-points): 18 s (bands at 11 k-points) and 49 s (bands at 57 k-points) on 16 vCPUs (AMD EPYC).", "Together these used 38 vCPU-minutes."]}}